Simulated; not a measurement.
{"formula": "CsPb(CO3)F", "space_group": "P-6m2", "property": "Bader charges", "method": {"name": "r²SCAN, with Bader's analysis of the density", "program": "our DFT code", "known_error": "In our tests on over 100 crystals, our DFT code's and VASP's mean charges of an element differed by 0.01 e in the median, and by about 0.3 e at most, in perchlorates, where our DFT code's match a calculation with all the electrons."}, "notes": ["A Bader charge is not an oxidation state: in a salt it's usually smaller, and in an alloy it also counts how the atoms share the space.", "Our own script averages the atoms' charges, and gives any maximum of the density on a bond between two like atoms of a non-metal or metalloid to those atoms.", "The values leave out spin–orbit coupling.", "The remaining notes are on the crystal's structure and ground state.", "The gap in r²SCAN is typically 20 to 30% too narrow, by our tests.", "With spin–orbit coupling a gap in r²SCAN is usually too narrow, so it needn't be nearer the real one than the gap without."], "values": {"mean_charges_e": {"Cs": 0.91, "Pb": 1.51, "C": 2.32, "O": -1.3, "F": -0.83}, "mean_basin_volumes_Å3": {"Cs": 33.0, "Pb": 21.5, "C": 3.5, "O": 15.6, "F": 17.6}}, "structure": {"cell": {"a": 5.414, "c": 4.985}, "sites": [["Cs", "1a", 0, 0, 0], ["Pb", "1d", "1/3", "2/3", 0.5], ["C", "1f", "2/3", "1/3", 0.5], ["O", "3k", 0.8041, 0.1959, 0.5], ["F", "1c", "1/3", "2/3", 0]], "relaxed_in": "r²SCAN", "starting_structure": "a measured one from the Crystallography Open Database"}, "ground_state": {"method": "r²SCAN", "program": "our DFT code", "energy_above_hull_meV_per_atom": 0, "magnetic_order": "none"}, "notes_on_the_results": {"notes": ["The basins leave out 3% of the cell, where the density is under 0.001 electrons per bohr³."]}, "run_times": {"this_property": ["Our DFT code, r²SCAN single point with Bader charges (7 atoms, 392 k-points): 11 s on 4 vCPUs (AMD EPYC)."]}}